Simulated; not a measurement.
{"material": "amorphous Ge₃₇Sb₁₄Te₄₉", "nominal_atomic_percent": {"Ge": 37.0, "Sb": 14.0, "Te": 49.0}, "how_its_cells_were_made": "A learned potential (a NEP) cooled 6 melts of about 100 atoms (starting temperature 1200 K) at 0.7 to 2.1 K/ps, under 0.3 GPa, and another, PET-MAD, annealed them. VASP, in r²SCAN+rVV10 without spin, then relaxed each glass's atoms and volume at 0 K. The melts were cooled under a load, which was chosen to bring six trial glasses near their measured densities. So fast a quench leaves more disorder than a real glass has, and the composition may really crystallise or unmix.", "cell": "Number 5 of 6. One cell's values scatter about the glass's.", "atoms_in_the_cell": {"Ge": 37, "Sb": 14, "Te": 49}, "structure": {"method": "A learned potential's quench, last relaxed in r²SCAN+rVV10 by our DFT code.", "cubic_cell_side_angstrom": 14.674, "positions_angstrom": {"Ge": [[4.94, 3.23, 13.51], [12.52, 0.08, 2.65], [14.65, 10.54, 6.18], [1.55, 12.42, 11.03], [8.01, 8.44, 3.12], [9.6, 7.7, 6.92], [12.08, 8.73, 3.33], [1.08, 8.9, 13.98], [13.72, 7.08, 7.3], [13.95, 6.94, 13.96], [11.53, 7.73, 14.27], [7.93, 6.18, 0.06], [2.49, 6.19, 1.36], [12.14, 10.95, 6.34], [2.39, 10.71, 12.66], [4.1, 1.85, 9.41], [11.78, 11.53, 0.34], [14.36, 3.05, 1.17], [2.7, 0.32, 14.28], [13.68, 3.51, 4.35], [6.68, 5.09, 8.08], [10.77, 12.28, 7.94], [10.47, 11.28, 11.57], [12.05, 12.47, 10.04], [4.97, 9.36, 0.88], [10.42, 9.95, 13.72], [14.47, 1.9, 8.44], [4.7, 8.12, 13.35], [11.98, 4.22, 11.75], [4.68, 4.79, 11.5], [7.42, 1.14, 2.25], [1.58, 2.41, 6.64], [3.61, 2.73, 3.07], [10.59, 4.15, 8.17], [5.74, 13.36, 14.25], [0.22, 6.74, 10.89], [6.95, 3.84, 0.21]], "Sb": [[3.11, 5.64, 8.09], [13.2, 0.23, 13.23], [3.24, 13.12, 5.47], [7.39, 13.84, 8.24], [4.47, 11.28, 3.58], [13.65, 14.14, 5.4], [14.33, 11.14, 9.47], [2.98, 11.21, 7.65], [6.96, 11.66, 12.31], [8.92, 4.54, 4.59], [6.54, 14.2, 5.46], [12.48, 0.52, 10.3], [8.34, 11.11, 7.77], [1.18, 4.99, 6.02]], "Te": [[13.5, 10.35, 1.84], [7.92, 10.11, 14.52], [1.15, 0.24, 11.96], [4.95, 0.68, 12.58], [6.68, 6.7, 12.38], [7.11, 11.64, 4.4], [2.46, 6.7, 13.07], [7.92, 3.08, 6.76], [2.83, 3.25, 0.42], [3.31, 12.2, 14.64], [10.34, 6.11, 12.57], [14.09, 3.47, 13.14], [8.5, 9.89, 10.36], [5.15, 9.43, 7.38], [6.44, 3.24, 10.1], [2.41, 8.94, 1.77], [8.96, 0.49, 4.26], [11.87, 2.73, 2.37], [8.95, 6.21, 9.13], [13.7, 9.08, 11.44], [2.21, 3.79, 10.03], [0.9, 1.41, 4.25], [5.22, 14.42, 1.97], [0.12, 0.16, 1.17], [3.18, 5.28, 4.06], [14.45, 6.06, 1.72], [10.39, 10.3, 4.51], [7.37, 6.8, 5.23], [10.69, 13.79, 0.95], [10.33, 7.04, 2.02], [13.01, 5.02, 9.45], [0.53, 13.93, 7.84], [9.99, 0.08, 7.59], [11.29, 5.71, 5.88], [8.61, 1.79, 0.04], [9.15, 13.45, 12.21], [1.39, 7.87, 8.73], [10.34, 2.31, 11.03], [6.01, 7.03, 1.83], [3.81, 12.98, 9.7], [11.97, 9.0, 8.19], [14.32, 8.26, 4.82], [13.65, 12.09, 13.29], [4.38, 9.66, 11.28], [6.29, 3.51, 2.8], [3.89, 8.84, 5.0], [0.86, 12.15, 4.15], [12.52, 2.19, 6.43], [4.21, 2.26, 6.7]]}}, "density": {"method": "The volume that VASP's r²SCAN+rVV10 gave after the learned potential's quench.", "known_error": "It was about 4% under the measured density in 32 chalcogenide glasses and films.", "g_per_cm3": 5.59}, "thermal_conductivity": {"method": "Calculated by the harmonic theory of Allen and Feldman, in r²SCAN+rVV10 without spin, by our plane-wave PAW DFT code. That relaxed the cell's atoms again at its volume, to 0.003 eV/Å, and found its force constants by perturbation theory, at 300 eV and Γ. They were interpolated to 4×4×4 wavevectors. The long-ranged forces of the Born charges are left out in this cell, where the filled and empty levels at that k-point, which may be a defect's, lie within 0.5 eV, and the levels there are smeared by 0.05 eV. A mode's diffusivity sums its couplings to the others by the heat flux, and we gave that sum's delta function a Gaussian's standard deviation of 0.32 meV, which is four spacings of the lower half of the modes. The modes have Bose–Einstein statistics, and the structure is frozen at every temperature. Anharmonicity, the long free paths of sound waves, any electrons' heat and a film's interfaces are left out.", "known_error": "It usually reads low, and it failed its check on changes. For about 35 chalcogenide glasses and films at room temperature, it gave a median of about 0.75 of the measured value, and 0.6 to 1.15 for eight in ten. Most bulk selenides read about 0.7, as did Ge₂Sb₂Te₅, the best-measured film, while one laboratory's films and two Te-rich glasses mostly read high. It followed the changes among bulk Ge–Ga–Se glasses, but among like tellurides it did worse than assuming none. Other temperatures are unchecked, and many such glasses soften or crystallise below 600 K.", "at_300_k_w_per_m_k": 0.157, "along_x_y_and_z_at_300_k_w_per_m_k": [0.144, 0.159, 0.166], "by_temperature_w_per_m_k": {"100 K": 0.146, "150 K": 0.152, "200 K": 0.155, "250 K": 0.156, "300 K": 0.157, "400 K": 0.157, "500 K": 0.158, "600 K": 0.158}}, "notes_on_the_results": {"remarks": ["3 of the 6 melts showed Bragg peaks at first, and ended amorphous only when cooled again, faster."]}, "run_times": ["r²SCAN+rVV10 relaxation, perturbation theory and Allen–Feldman sums in our DFT code (100 atoms): 1,096 s on 16 vCPUs (AMD EPYC)."]}